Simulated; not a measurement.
{"formula": "Na3NbOF6", "space_group": "P2_12_12_1", "property": "spin–orbit splittings at the band edges", "method": {"name": "r²SCAN with spin–orbit coupling", "program": "dft", "known_error": "In our tests on 11 semiconductors with no atom heavier than tellurium, r²SCAN's split-off energies were typically 5% under the measured ones (in Carrier and Wei, arXiv:cond-mat/0403409), while its gaps are usually too narrow, and its spin splittings have had only one test against measurement (Sakano et al., arXiv:1205.3005)."}, "notes": ["The bands, and so the gap, were made self-consistent with spin–orbit coupling, with no atom moved.", "Coordinates of k are in the reciprocal axes of the conventional cell.", "The remaining notes are on the crystal's structure and ground state.", "In a wide-gap oxide of Ti, V, Nb, Ta, Mo or W, the gap in r²SCAN is typically 0 to 15% below the measured edge of absorption, by our tests."], "structure": {"cell": {"a": 5.628, "b": 5.732, "c": 16.765}, "sites": [["Na", "4a", 0.2148, 0.0075, 0.0047], ["Na", "4a", 0.2348, 0.0335, 0.7417], ["Na", "4a", 0.2394, 0.5156, 0.1245], ["Nb", "4a", 0.2454, 0.4907, 0.3749], ["O", "4a", 0.0144, 0.157, 0.6106], ["F", "4a", 0.0534, 0.2505, 0.4388], ["F", "4a", 0.0845, 0.1596, 0.1341], ["F", "4a", 0.0802, 0.2714, 0.2987], ["F", "4a", 0.1319, 0.1765, 0.8764], ["F", "4a", 0.1536, 0.4219, 0.7607], ["F", "4a", 0.2194, 0.6048, 0.4897]], "relaxed_in": "r²SCAN", "starting_structure": "a calculated one from the Materials Project"}, "values": {"r²SCAN_gap_without_the_coupling_eV": 5.92, "r²SCAN_gap_with_the_coupling_eV": 5.9, "valence_top_at": "near k = (0, 0.17, 0)", "conduction_bottom_at": "zone-boundary point k = (0, 0.5, 0)", "valence_spin_splitting_meV": 4, "valence_spin_splitting_coefficient_α_eV_Å": "under 0.05", "conduction_spin_splitting_meV": 0, "conduction_spin_splitting_coefficient_α_eV_Å": "under 0.05"}, "ground_state": {"method": "r²SCAN", "program": "dft", "energy_above_hull_meV_per_atom": 0, "magnetic_order": "none"}, "notes_on_the_results": {"notes": ["Without the coupling, neither edge is a threefold level that lies clear of the other bands, so no split-off energy is given.", "Spins at the valence edge: the band's two branches lie 3.8 meV apart. The edge lies 0.183 Å⁻¹ from Γ, where time reversal makes them meet, and 1.4 meV higher than the band there. Near Γ they have no splitting that is linear in k, or one with a coefficient under 0.05 eV Å. The fit gives about 0.021, which is too small to be resolved here.", "Spins at the conduction edge: the band's two branches lie within 1 meV of each other. Near the zone-boundary point k = (0, 0.5, 0) they have no splitting that is linear in k, or one with a coefficient under 0.05 eV Å. The fit gives about 0.009, which is too small to be resolved here."]}, "run_times": {"this_property": ["r²SCAN+SOC single point with band energies (44 atoms, 18 k-points, with a search for the band edges over many further k-points): 3.4 min on 16 vCPUs (AMD EPYC)."]}}